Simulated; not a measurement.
{"formula": "SnGeTe2", "space_group": "R3m", "property": "spin–orbit splittings at the band edges", "method": {"name": "r²SCAN with spin–orbit coupling", "program": "dft", "known_error": "In our tests on 11 semiconductors with no atom heavier than tellurium, r²SCAN's split-off energies were typically 5% under the measured ones (in Carrier and Wei, arXiv:cond-mat/0403409), while its gaps are usually too narrow, and its spin splittings have had only one test against measurement (Sakano et al., arXiv:1205.3005)."}, "notes": ["The bands, and so the gap, were made self-consistent with spin–orbit coupling, with no atom moved.", "The remaining notes are on the crystal's structure and ground state.", "With spin–orbit coupling a gap in r²SCAN+rVV10 is usually too narrow, so it needn't be nearer the real one than the gap without."], "caution": "The crystal's structure or ground state is in some doubt; see the notes after the results.", "values": {"r²SCAN_gap_without_the_coupling_eV": 0.16, "r²SCAN_gap_with_the_coupling_eV": 0.0}, "structure": {"cell": {"a": 4.184, "c": 24.708}, "sites": [["Sn", "3a", 0, 0, 0], ["Ge", "3a", 0, 0, 0.1752], ["Te", "3a", 0, 0, 0.5974], ["Te", "3a", 0, 0, 0.7841]], "relaxed_in": "r²SCAN+rVV10", "starting_structure": "a calculated one from the Alexandria database"}, "ground_state": {"method": "r²SCAN+rVV10", "program": "dft", "energy_above_hull_meV_per_atom": 63, "magnetic_order": "none"}, "notes_on_the_results": {"notes": ["With the coupling any gap is under 0.05 eV in this functional, so there are no band edges to tell of.", "The remaining notes are on the crystal's structure and ground state.", "Another structure of this formula, one from Alexandria in space group R-3m, lies 27 meV per atom below the crystal.", "In r²SCAN+rVV10, a gap as narrow as this crystal's is often half the real one, or less."]}, "run_times": {"this_property": ["r²SCAN single point, 2 runs (4 atoms): 3 s (100 k-points) and 6 s (392 k-points) on 4 vCPUs (AMD EPYC).", "r²SCAN single point with band energies, 5 runs (4 atoms, 242 k-points): from 4 s (bands at 9 k-points) to 9 s (bands at 151 k-points) on 4 vCPUs (AMD EPYC), summing to 32 s.", "r²SCAN+SOC single point with band energies (4 atoms, 196 k-points, with a search for the band edges over many further k-points): 11 s on 16 vCPUs (AMD EPYC).", "Together these used 5.7 vCPU-minutes."]}}